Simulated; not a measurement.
{"molecule": "Co(acac)3", "what": "How tris(acetylacetonato)cobalt ionises, takes up an electron and breaks into ions, in the gas", "formula": "C15H21CoO6", "ligands": {"acac": "acetylacetonato"}, "about": "Each species is calculated as one molecule in vacuum, in its lowest form found. Molecules are chosen to fill series, and some have never been made.", "series": ["The ions of M(acac)3, in the gas", "The ions of CoX3, in the gas", "The ions of Co(acac)ₙ, in the gas", "Ions by the loss of acac from M(acac)3, in the gas", "Ions by the loss of X from CoX3, in the gas", "Ions by the loss of acac from Co(acac)ₙ, in the gas"], "method": {"program": "PySCF 2.15.1, with density fitting. Our own code converges most of its orbitals, by direct minimisation, moves the atoms, and does some of its sums in a faster order.", "structures": "Relaxed in ωB97X-D3(BJ) and def2-TZVP (def2-SVP on C and H past 12 atoms), with core potentials beyond Kr, and with diffuse s and p functions for an anion. Differences of its forces gave the harmonic vibrations. Hirshfeld's charges and spins rest on spherical, spin-restricted Hartree–Fock atoms in their ground configurations, with fractional fillings.", "search": "A neutral's shapes, conformers and spins were searched with the learned potential OrbMol-v2, and then with DFT. Each ion was relaxed in its likely spins, first in def2-SVP, from the neutral's structure, from forms that the potential proposed and, with up to 8 atoms, from stretched and bent ones. It's the lowest form that any start reached, even if its bonds changed. Other isomers weren't searched for, and may lie lower.", "energies": "Differences of single points on those structures, with all electrons and scalar relativity (X2C), in x2c-TZVPPall with diffuse s, p and d functions (on H, x2c-TZVPall with a diffuse s). Each electronic state is the lowest found in ωB97X-D3(BJ), and the other methods start from it. Open shells are unrestricted, and so is a singlet where that was found to lower it. The main method is ωB97M-V, whose VV10 term is added after convergence, and B2GP-PLYP is a double hybrid. Each species has the spin that is lowest in ωB97M-V, unless all three other functionals put another lower. PBE0, and r²SCAN more so, tend to spread a hole or an extra electron too widely, which makes such ions too stable. An anion counts only if it holds its electron, in ωB97M-V and at its own structure, since the energy of one that doesn't depends on the basis.", "shared_terms": "Every method's value includes the same spin–orbit shift, from two-component X2C with Boettger's screening, in a split-valence basis, with 30% exact and 70% non-collinear Slater exchange, whose spin part is scaled where a transition metal's spin would otherwise change. In tests that scaling itself lowered a state by up to 0.14 eV (2% of an ionisation energy), and which states had it isn't recorded. The shift can also miss much of a degenerate level's lowering, which matters most in small radicals of heavy metals. Adiabatic values and thresholds are for 0 K, with the same unscaled zero-point energies. Vertical ones have none. An affinity is positive where the anion lies below the neutral.", "neutrals_whose_search_was_refined_in_PBE0-D3(BJ)_in_dft": ["Co(acac)3", "Co(acac)2", "acac"]}, "checks_against_measurements": ["On 24 measured vertical ionisation energies of transition metals' compounds (d⁰ and d¹⁰ halides and oxides, metallocenes and two carbonyls), ωB97M-V is off by a mean of 0.22 eV (2.3%), which passes the limit of 5% that was set beforehand, as do its trends. It had no case like this one, so this counts as unchecked.", "On 23 measured adiabatic ionisation energies of transition metals' compounds (small oxides, carbonyls, Cp compounds and three monofluorides), ωB97M-V is off by a mean of 0.22 eV (2.9%), which passes the limit of 5% that was set beforehand, as do its trends. It had no case like this one, so this counts as unchecked.", "On 36 measured adiabatic electron affinities of transition metals' compounds (mostly oxides and carbonyls, with only two halides), ωB97M-V is off by a mean of 0.20 eV (9.8%), which passes the limit of 12% that was set beforehand, as do its trends. It had no case like this one, so this counts as unchecked.", "On 14 measured vertical detachment energies (two thirds of them of metal halides' closed-shell anions), ωB97M-V is off by a mean of 0.13 eV (2.7%), but that is too few to judge. It gave no value for 1 more. Its mean signed error is -2.0%, and its largest is 0.22 eV. Its differences between related molecules are 17% off, and 5 of the 5 that are clearly not zero have the right sign. The other methods' mean errors are PBE0-D3(BJ) 11.1% on 14, r²SCAN-D4 15.0% on 14, B2GP-PLYP-D3(BJ) 5.4% on 14, CCSD(T) 1.2% on 14.", "On 16 measured thresholds of dissociative ionisation (of halomethanes, three hydrides and three carbonyls), ωB97M-V is off by a mean of 0.25 eV (2.1%), which passes the limit of 3% that was set beforehand, as do its trends. It had no case like this one, so this counts as unchecked.", "Vertical affinities and the other thresholds have no check of their own."], "check_of_the_search": "120 of these molecules, of up to 25 atoms, were drawn at random and calculated again from other starts, with twice the search. Of 63 main-group ones, 59 kept their ionisation energies and adiabatic affinity within 0.05 eV (about 0.5% of an ionisation energy), and in 1 a value changed by over 0.2 eV or only one search found the ion. Of 57 with a transition metal, 54 kept their ionisation energies and adiabatic affinity within 0.05 eV (about 0.5% of an ionisation energy), and in none a value changed by over 0.2 eV or only one search found the ion.", "check_in_a_second_code": "Psi4 1.11 repeated ωB97M-V's single points for 56 small molecules drawn at random, from its own first guess and with no search for the electronic state. Of 99 adiabatic ionisation energies and affinities, 88 agree within 0.02 eV (about 0.2% of an ionisation energy, or 1% of an affinity), and 9 differ by over 0.1 eV. In 8 of those Psi4's total energies are the higher, as they would be if it stopped in a higher state. The median difference is 0.3 meV. ", "doubts": ["Some of these results are doubtful; see the notes after them."], "ionisation": {"vertical_ionisation_energy": {"eV": {"ωB97M-V": 7.94, "PBE0-D3(BJ)": 7.57, "r²SCAN-D4": 7.03, "B2GP-PLYP-D3(BJ)": 8.0}, "agreement": "They agree on its sign, and span 0.97 eV (12% of ωB97M-V's).", "of_which_eV": {"spin–orbit": 0.0}}, "adiabatic_ionisation_energy": {"eV": {"ωB97M-V": 7.51, "PBE0-D3(BJ)": 7.43, "r²SCAN-D4": 7.14, "B2GP-PLYP-D3(BJ)": 7.62}, "agreement": "They agree on its sign, and span 0.48 eV (6% of ωB97M-V's).", "of_which_eV": {"zero-point": -0.04, "spin–orbit": 0.0}}, "the_ion's_relaxation_from_the_neutral's_structure_in_ωB97M-V_eV": -0.4, "the_orbital_that_is_emptied_in_ωB97M-V": {"percent_on": {"C 2p": 56, "O 2p": 38}, "rms_radius_Å": 1.8, "without_that_electron_it_is_a": "doublet"}}, "attachment": {"vertical_electron_affinity": {"eV": {"ωB97M-V": 0.48, "PBE0-D3(BJ)": 0.56, "r²SCAN-D4": 0.35, "B2GP-PLYP-D3(BJ)": 0.65}, "agreement": "They agree on its sign, and span 0.30 eV (63% of ωB97M-V's).", "of_which_eV": {"spin–orbit": 0.0}}, "adiabatic_electron_affinity": {"eV": {"ωB97M-V": 2.2, "PBE0-D3(BJ)": 2.22, "r²SCAN-D4": 1.33, "B2GP-PLYP-D3(BJ)": 2.49}, "agreement": "They agree on its sign, and span 1.16 eV (53% of ωB97M-V's).", "of_which_eV": {"zero-point": 0.2, "spin–orbit": 0.0}}, "anion's_vertical_detachment_energy": {"eV": {"ωB97M-V": 3.64, "PBE0-D3(BJ)": 3.21, "r²SCAN-D4": 2.66, "B2GP-PLYP-D3(BJ)": 3.78}, "agreement": "They agree on its sign, and span 1.12 eV (31% of ωB97M-V's).", "of_which_eV": {"spin–orbit": 0.0}}, "the_ion's_relaxation_from_the_neutral's_structure_in_ωB97M-V_eV": -1.52, "the_extra_electron's_orbital_in_the_relaxed_anion_in_ωB97M-V": {"percent_on": {"Co 3d": 86, "O 2p": 10}, "rms_radius_Å": 1.2, "without_that_electron_it_is_a": "quintet"}}, "breaking": {"a_threshold_is": "The least energy that an electron has to bring, for two parts at rest in their lowest forms. An ion can appear later than that, since no barrier or rate of breaking is calculated, and attachment happens only at the molecule's resonances, which aren't calculated either. A negative threshold means that the step gives out energy. To break a bond into neutrals or an ion pair, an electron usually has to excite the molecule first, which can take several eV more than the energy given. Only the breaks that are listed were calculated, and another, such as one within a ligand or the loss of H2 or HX, may need less.", "breaks": [{"parts": [{"species": "Co(acac)2", "name": "bis(acetylacetonato)cobalt", "spins": {"Co(acac)2": "quartet", "Co(acac)2⁺": "quintet", "Co(acac)2⁻": "triplet"}, "in_ωB97M-V_eV": {"adiabatic ionisation energy": 7.75, "adiabatic electron affinity": 0.07}}, {"species": "acac", "name": "the neutral radical of the acetylacetonato ligand", "spins": {"acac": "doublet", "acac⁺": "singlet", "acac⁻": "singlet"}, "in_ωB97M-V_eV": {"adiabatic ionisation energy, to acac⁺ (rearranged)": 8.28, "adiabatic electron affinity": 2.71}, "notes": ["acac⁺ has 1 new O–C contact at a bonding distance (1.54 Å).", "In the search's def2-SVP, the lowest form with the neutral's bonds is a triplet 1.3 eV higher, which may not be a minimum."]}], "thresholds": [{"bond dissociation energy at 0 K": "Co(acac)3 → Co(acac)2 + acac", "eV": {"ωB97M-V": 1.81, "PBE0-D3(BJ)": 1.57, "r²SCAN-D4": 2.58, "B2GP-PLYP-D3(BJ)": 1.62}, "agreement": "They agree on its sign, and span 1.01 eV (56% of ωB97M-V's).", "of_which_eV": {"zero-point": -0.21, "spin–orbit": 0.0}}, {"dissociative ionisation": "e⁻ + Co(acac)3 → Co(acac)2⁺ + acac + 2 e⁻", "eV": {"ωB97M-V": 9.57, "PBE0-D3(BJ)": 8.97, "r²SCAN-D4": 9.45, "B2GP-PLYP-D3(BJ)": 9.46}, "agreement": "They agree on its sign, and span 0.60 eV (6% of ωB97M-V's).", "of_which_eV": {"zero-point": -0.21, "spin–orbit": 0.0}, "dissociation_energy_of_Co(acac)3⁺_into_these_in_ωB97M-V_eV": 2.05}, {"dissociative ionisation": "e⁻ + Co(acac)3 → Co(acac)2 + acac⁺ (rearranged) + 2 e⁻", "eV": {"ωB97M-V": 10.09, "PBE0-D3(BJ)": 9.94, "r²SCAN-D4": 11.0, "B2GP-PLYP-D3(BJ)": 9.93}, "agreement": "They agree on its sign, and span 1.07 eV (11% of ωB97M-V's).", "of_which_eV": {"zero-point": -0.19, "spin–orbit": 0.0}, "dissociation_energy_of_Co(acac)3⁺_into_these_in_ωB97M-V_eV": 2.58}, {"dissociative attachment": "e⁻ + Co(acac)3 → Co(acac)2⁻ + acac", "eV": {"ωB97M-V": 1.75, "PBE0-D3(BJ)": 1.46, "r²SCAN-D4": 2.13, "B2GP-PLYP-D3(BJ)": 2.49}, "agreement": "They agree on its sign, and span 1.03 eV (59% of ωB97M-V's).", "of_which_eV": {"zero-point": -0.31, "spin–orbit": 0.0}, "dissociation_energy_of_Co(acac)3⁻_into_these_in_ωB97M-V_eV": 3.95}, {"dissociative attachment": "e⁻ + Co(acac)3 → Co(acac)2 + acac⁻", "eV": {"ωB97M-V": -0.9, "PBE0-D3(BJ)": -1.11, "r²SCAN-D4": -0.13, "B2GP-PLYP-D3(BJ)": -1.19}, "agreement": "They agree on its sign, and span 1.06 eV (118% of ωB97M-V's).", "of_which_eV": {"zero-point": -0.2, "spin–orbit": 0.0}, "dissociation_energy_of_Co(acac)3⁻_into_these_in_ωB97M-V_eV": 1.3}, {"ion pair": "e⁻ + Co(acac)3 → Co(acac)2⁺ + acac⁻ + e⁻", "eV": {"ωB97M-V": 6.85, "PBE0-D3(BJ)": 6.28, "r²SCAN-D4": 6.75, "B2GP-PLYP-D3(BJ)": 6.65}, "agreement": "They agree on its sign, and span 0.57 eV (8% of ωB97M-V's).", "of_which_eV": {"zero-point": -0.2, "spin–orbit": 0.0}}]}], "notes": ["In ωB97M-V the lowest dissociative ionisation here is e⁻ + Co(acac)3 → Co(acac)2⁺ + acac + 2 e⁻, at 9.57 eV. It's the lowest in the other methods too.", "In ωB97M-V the lowest dissociative attachment here is e⁻ + Co(acac)3 → Co(acac)2 + acac⁻, at -0.90 eV. It's the lowest in the other methods too."]}, "structures": [{"species": "Co(acac)3", "spin": "singlet", "in_ωB97X-D3(BJ)": {"parts": [{"part": "Co", "count": 1, "Hirshfeld_charge_e": 0.32}, {"part": "acac", "count": 3, "distances_Å": {"Co–O": [1.883, 1.883]}, "Hirshfeld_charge_e": -0.11}], "angles_degrees": {"O–Co–O": [88, 89, 97, 174]}, "zero_point_energy_eV": 9.377, "atoms_Å": "Co 0.000 0.000 0.000; C 3.832 -1.595 0.251; C 2.382 -1.458 -0.148; O 1.800 -0.440 0.335; C 1.797 -2.418 -0.988; C 0.460 -2.369 -1.413; C -0.081 -3.457 -2.310; O -0.383 -1.472 -1.110; H 3.903 -1.608 1.349; H 4.295 -2.502 -0.160; H 4.382 -0.710 -0.103; H 2.415 -3.248 -1.328; H 0.685 -4.194 -2.583; H -0.496 -2.999 -3.221; H -0.910 -3.964 -1.791; C 0.461 3.035 2.805; C 0.157 1.669 2.239; O 0.289 1.581 0.981; C -0.231 0.629 3.099; C -0.529 -0.672 2.663; C -0.950 -1.720 3.665; O -0.484 -1.081 1.464; H -0.178 3.780 2.307; H 0.306 3.083 3.891; H 1.506 3.291 2.572; H -0.308 0.845 4.164; H -0.946 -1.340 4.695; H -0.273 -2.584 3.587; H -1.961 -2.071 3.407; C -3.774 1.444 -0.983; C -2.285 1.208 -1.069; O -1.815 0.479 -0.144; C -1.548 1.781 -2.117; C -0.163 1.612 -2.279; C 0.543 2.278 -3.436; O 0.595 0.932 -1.524; H -4.290 0.474 -1.037; H -4.140 2.100 -1.783; H -4.010 1.888 -0.004; H -2.080 2.392 -2.846; H -0.149 2.827 -4.089; H 1.075 1.513 -4.021; H 1.299 2.972 -3.037"}}, {"species": "Co(acac)3⁺", "spin": "doublet", "⟨S²⟩_in_ωB97M-V": 0.76, "spins_relaxed": ["doublet", "quartet", "sextet"], "starts_relaxed": {"by the learned potential": 84, "by DFT": 6}, "in_ωB97X-D3(BJ)": {"parts": [{"part": "Co", "count": 1, "Hirshfeld_charge_e": 0.32, "Hirshfeld_spin": 0.02}, {"part": "acac", "count": 1, "distances_Å": {"Co–O": [1.839, 1.877]}, "Hirshfeld_charge_e": 0.03, "Hirshfeld_spin": 0.01}, {"part": "acac", "count": 1, "distances_Å": {"Co–O": [1.949, 1.955]}, "Hirshfeld_charge_e": 0.61, "Hirshfeld_spin": 0.96}, {"part": "acac", "count": 1, "distances_Å": {"Co–O": [1.835, 1.861]}, "Hirshfeld_charge_e": 0.04, "Hirshfeld_spin": 0.0}], "angles_degrees": {"O–Co–O": [86, 87, 88, 89, 90, 92, 97, 172, 175, 177]}, "zero_point_energy_eV": 9.34, "atoms_Å": "Co 0.000 0.000 0.000; C 3.883 -1.419 0.287; C 2.441 -1.343 -0.131; O 1.739 -0.485 0.512; C 1.949 -2.175 -1.141; C 0.600 -2.218 -1.525; C 0.123 -3.235 -2.525; O -0.322 -1.453 -1.080; H 3.946 -1.540 1.378; H 4.416 -2.242 -0.206; H 4.373 -0.466 0.032; H 2.637 -2.874 -1.613; H 0.937 -3.876 -2.885; H -0.341 -2.711 -3.374; H -0.658 -3.856 -2.059; C 0.977 2.848 2.973; C 0.533 1.589 2.295; O 0.268 1.594 1.089; C 0.409 0.378 3.113; C -0.321 -0.827 2.706; C -0.695 -1.811 3.772; O -0.636 -1.036 1.531; H 0.945 3.687 2.267; H 0.342 3.062 3.847; H 2.008 2.711 3.338; H 0.785 0.420 4.139; H 0.223 -2.206 4.237; H -1.275 -2.634 3.337; H -1.277 -1.314 4.563; C -3.684 1.176 -1.446; C -2.192 1.011 -1.368; O -1.765 0.524 -0.268; C -1.375 1.393 -2.443; C 0.021 1.359 -2.398; C 0.840 1.904 -3.535; O 0.722 0.901 -1.426; H -4.152 0.181 -1.382; H -3.999 1.669 -2.374; H -4.032 1.759 -0.581; H -1.851 1.801 -3.333; H 0.213 2.282 -4.352; H 1.502 1.110 -3.913; H 1.482 2.715 -3.159"}}, {"species": "Co(acac)3⁻", "spin": "quartet", "⟨S²⟩_in_ωB97M-V": 3.76, "spins_relaxed": ["doublet", "quartet"], "starts_relaxed": {"by the learned potential": 56, "by DFT": 5}, "in_ωB97X-D3(BJ)": {"parts": [{"part": "Co", "count": 1, "Hirshfeld_charge_e": 0.39, "Hirshfeld_spin": 2.72}, {"part": "acac", "count": 3, "distances_Å": {"Co–O": [2.09, 2.095]}, "Hirshfeld_charge_e": -0.46, "Hirshfeld_spin": 0.1}], "angles_degrees": {"O–Co–O": [87, 88, 89, 91, 92, 93, 94, 175, 177, 178]}, "zero_point_energy_eV": 9.176, "atoms_Å": "Co 0.000 0.000 0.000; C 3.777 -1.851 1.100; C 2.450 -1.649 0.380; O 2.001 -0.477 0.397; C 1.848 -2.769 -0.239; C 0.649 -2.727 -0.992; C 0.177 -4.013 -1.659; O -0.080 -1.722 -1.182; H 3.643 -1.576 2.159; H 4.151 -2.883 1.035; H 4.523 -1.162 0.674; H 2.366 -3.727 -0.168; H 0.867 -4.856 -1.505; H 0.054 -3.830 -2.738; H -0.814 -4.273 -1.254; C 0.927 2.761 3.233; C 0.451 1.492 2.537; O 0.178 1.616 1.319; C 0.349 0.309 3.309; C -0.141 -0.928 2.830; C -0.246 -2.089 3.810; O -0.511 -1.179 1.656; H 0.172 3.550 3.092; H 1.113 2.620 4.308; H 1.854 3.101 2.745; H 0.629 0.368 4.363; H 0.064 -1.822 4.831; H 0.382 -2.915 3.440; H -1.287 -2.449 3.825; C -3.955 1.427 -1.278; C -2.440 1.263 -1.253; O -2.004 0.421 -0.432; C -1.672 2.052 -2.141; C -0.262 1.995 -2.252; C 0.412 2.899 -3.278; O 0.511 1.264 -1.589; H -4.413 0.452 -1.510; H -4.295 2.173 -2.011; H -4.296 1.720 -0.272; H -2.205 2.744 -2.796; H -0.304 3.507 -3.851; H 0.999 2.274 -3.970; H 1.118 3.562 -2.754"}}], "notes_on_the_results": {"doubts": ["In the reference determinant of B2GP-PLYP-D3(BJ), Co(acac)3⁺ is a mixture of spins (⟨S²⟩ is 0.97, against 0.75 for a pure doublet), which makes B2GP-PLYP-D3(BJ) less sure.", "The methods disagree on the spin of Co(acac)2⁻: the quintet is lower in B2GP-PLYP-D3(BJ), by up to 0.75 eV. The relaxed Co(acac)2⁻ is taken as the triplet in every method.", "The methods disagree on the spin of Co(acac)2⁻: the singlet is lower in B2GP-PLYP-D3(BJ), by up to 1.13 eV. The relaxed Co(acac)2⁻ is taken as the triplet in every method.", "In the reference determinant of B2GP-PLYP-D3(BJ), Co(acac)2⁻ is a mixture of spins (⟨S²⟩ is 2.99, against 2.00 for a pure triplet), which makes B2GP-PLYP-D3(BJ) less sure.", "In B2GP-PLYP-D3(BJ), Co(acac)2⁻ slid away from the electronic state that it started in.", "In r²SCAN-D4 the adiabatic ionisation energy is above the vertical one, by up to 0.14 eV in electronic energy, which a method's own lowest structures and states couldn't give. These are single points on ωB97X-D3(BJ)'s, so at least one of the two values is poor there."]}, "run_times": ["ωB97X-D3(BJ) relaxations of a neutral species, with its vibrations, and its single points in four functionals and with spin–orbit coupling, and its ions at that structure, its Hartree–Fock orbitals and its dipole in small fields, in PySCF (43 atoms): 7,322 s on 32 vCPUs (AMD EPYC).", "search over the ions' shapes, conformers and spins, with the learned potential OrbMol-v2, 3 runs (14 to 43 atoms): 151 to 959 s each on 4 vCPUs (AMD EPYC).", "ωB97X-D3(BJ) relaxations of a cation, with its vibrations, and its single points in four functionals and with spin–orbit coupling, in PySCF (43 atoms): 18,937 s on 32 vCPUs (AMD EPYC).", "ωB97X-D3(BJ) relaxations of an anion, with its vibrations, and its single points in four functionals and with spin–orbit coupling, in PySCF (43 atoms): 21,969 s on 32 vCPUs (AMD EPYC).", "ωB97X-D3(BJ) relaxations of a neutral species, with its vibrations, and its single points in four functionals and with spin–orbit coupling, and its ions at that structure, its Hartree–Fock orbitals and its dipole in small fields, in PySCF (29 atoms): 5,016 s on 16 vCPUs (AMD EPYC).", "ωB97X-D3(BJ) relaxations of a cation, with its vibrations, and its single points in four functionals and with spin–orbit coupling, in PySCF (29 atoms): 9,819 s on 16 vCPUs (AMD EPYC).", "ωB97X-D3(BJ) relaxations of an anion, with its vibrations, and its single points in four functionals and with spin–orbit coupling, in PySCF (29 atoms): 10,421 s on 16 vCPUs (AMD EPYC).", "ωB97X-D3(BJ) relaxations of a neutral species, with its vibrations, and its single points in four functionals and with spin–orbit coupling, and its ions at that structure, its Hartree–Fock orbitals and its dipole in small fields, in PySCF (14 atoms): 653 s on 8 vCPUs (AMD EPYC).", "ωB97X-D3(BJ) relaxations of a cation, with its vibrations, and its single points in four functionals and with spin–orbit coupling, in PySCF (14 atoms): 431 s on 8 vCPUs (AMD EPYC).", "ωB97X-D3(BJ) relaxations of an anion, with its vibrations, and its single points in four functionals and with spin–orbit coupling, in PySCF (14 atoms): 517 s on 8 vCPUs (Intel Xeon)."]}